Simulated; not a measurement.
{"formula": "Ba3CdRe2O9", "space_group": "P-3m1", "property": "relaxed structure and formation energy", "method": {"name": "r²SCAN", "program": "dft", "known_error": "On oxides and halides in our tests, it missed measured formation enthalpies by 0.07 eV per atom and volumes by 1% on average. Its competing phases and elements may have used any of our builds. Put on one zero, their energies agreed within 0.13 meV per atom in nine of ten, but about one magnetic run in fifty ended in another state."}, "notes": ["A learned potential took the relaxation's first steps, and DFT finished it. No distortion of lower symmetry was looked for, except any that an order of spins or orbitals brings, so the crystal may be unstable against one.", "The values with spin–orbit coupling rest on a further run, with no atom moved and the spins started along c. All the others leave it out.", "The hull is built from a list of measured and predicted phases of these elements, in the same method. Most of those were relaxed by a learned potential and then loosely by DFT, which in a few left the potential's cell as it was.", "In our tests the cohesive energies of 22 transition metals missed by 0.4 eV per atom on average, and a compound carries its elements' errors in proportion.", "A label such as Ba1 counts that element's sites, in the structure's order.", "The formation energy is relative to bcc Ba, hcp Cd, hcp Re and O₂ molecules.", "Our list of phases has no other structure of this formula, so none was compared.", "Its gap is called direct or indirect in the zone of the magnetic cell, which is twice as large as the crystal's primitive cell and folds its bands.", "Its band edges weren't searched for again with spin–orbit coupling, so its gap with that may be too wide. Its two gaps alone don't show whether spin–orbit coupling has inverted the bands.", "The magnetic orders were compared without spin–orbit coupling, which is strong on Re, and can change which is lowest.", "r²SCAN can choose the wrong magnetic order, or give one to a crystal that really has none."], "caution": "Some of these results are doubtful; see the notes after them.", "structure": {"cell": {"a": 5.818, "c": 7.158}, "sites": [["Ba", "1a", 0, 0, 0], ["Ba", "2d", "1/3", "2/3", 0.3428], ["Cd", "1b", 0, 0, 0.5], ["Re", "2d", "1/3", "2/3", 0.8438], ["O", "3e", 0.5, 0, 0], ["O", "6i", 0.1783, 0.8217, 0.6881]], "relaxed_in": "r²SCAN", "before_relaxation": {"source": "a calculated one from the Alexandria database", "space_group": "P-3m1", "cell": {"a": 5.877, "c": 7.223}, "sites": [["Ba", "1a", 0, 0, 0], ["Ba", "2d", "1/3", "2/3", 0.3475], ["Cd", "1b", 0, 0, 0.5], ["Re", "2d", "1/3", "2/3", 0.8493], ["O", "3e", 0.5, 0, 0], ["O", "6i", 0.1786, 0.8214, 0.6897]]}}, "values": {"formation_energy_eV_per_atom": -2.329, "energy_above_hull_meV_per_atom": 13, "cohesive_energy_eV_per_atom": 5.52, "band_gap_eV": 0.18, "gap_is_direct": false, "least_direct_gap_eV": 0.21, "density_g_per_cm3": 8.24, "volume_Å3_per_atom": 13.99, "magnetic_order": "antiferromagnetic", "kind_of_order_is_decided_in_this_method": true, "net_moment_μB_per_formula_unit": 0.0, "formation_energy_with_spin_orbit_eV_per_atom": -2.324, "band_gap_with_spin_orbit_eV": 0.19, "dimensions_of_bonding": 3, "is_polar": false, "nearest_neighbours_Å": {"Re–O": 1.92, "Cd–O": 2.24, "Ba–O": 2.87}, "neighbours": {"Ba1": "12 O (6 at 2.87 and 6 at 2.91 Å) [BaO₁₂ cuboctahedron]", "Ba2": "12 O (9 at 2.92 and 3 at 2.97 Å) [BaO₁₂ cuboctahedron]", "Cd": "6 O at 2.24 Å [CdO₆ octahedron]", "Re": "6 O (3 at 1.92 and 3 at 2.02 Å) [ReO₆ octahedron]", "O1": "2 Re at 2.02 Å (180° apart) and 4 Ba (2 at 2.91 and 2 at 2.97 Å)", "O2": "1 Re at 1.92 Å, 1 Cd at 2.24 Å (Re–O–Cd 179°) and 4 Ba (1 at 2.87 and 3 at 2.92 Å)"}, "shortest_distances_of_other_pairs_Å": {"Ba–Re": 3.54, "Ba–Cd": 3.54}, "lowest_mixture_of_other_formulas": [{"formula": "Ba3Re2O9", "space_group": "R-3m", "share_of_atoms": 0.933, "formation_energy_eV_per_atom": -2.509, "structure_is_from": "the Materials Project"}, {"formula": "Cd", "share_of_atoms": 0.067}], "energy_above_that_mixture_meV_per_atom": 13}, "notes_on_the_results": {"notes": ["Through its 12 O, Ba1 shares faces with 6 Ba, 2 Cd and 6 Re, and corners with 12 Ba. Through its 12 O, Ba2 shares faces with 6 Ba, 3 Cd and 5 Re, and corners with 12 Ba. Through its 6 O, Cd shares faces with 8 Ba, and corners with 6 Re. Through its 6 O, Re shares faces with 8 Ba, and corners with 3 Cd and 3 Re (Re–O–Re 180°).", "In its magnetic order, a distortion strains the crystal by up to 1.5% and shifts atoms by up to 0.02 Å, which is averaged out in the structure that is given. Before that averaging, Re has 6 O at 1.88 to 2.04 Å.", "Without a U, the gap in r²SCAN of a compound with moments on an open d shell can be several times too narrow."]}, "run_times": {"relaxation_and_ground_state": ["The learned potential PET-MAD, first guess at the structure, which DFT may not use (15 atoms): 12 s on 4 vCPUs (AMD EPYC).", "r²SCAN single point, 7 runs (15 atoms): from 13 s (144 k-points, light settings) to 30 s (4×4×4 k-mesh, spin-polarised) on 4 vCPUs (Intel Xeon), summing to 2.7 min.", "r²SCAN single point, 14 runs (spin-polarised): from 14 s (30 atoms, 72 k-points, light settings) to 41 s (15 atoms, 525 k-points) on 16 vCPUs (Intel Xeon), summing to 5.6 min.", "r²SCAN relaxation, 6 runs (spin-polarised): from 15 s (15 atoms, 243 k-points, 5 steps) to 90 s (30 atoms, 108 k-points, 10 steps) on 16 vCPUs (Intel Xeon), summing to 4.3 min.", "r²SCAN single point with band energies, 4 runs (30 atoms, spin-polarised): from 19 s (36 k-points, bands at 11 k-points) to 56 s (144 k-points, bands at 103 k-points) on 16 vCPUs (Intel Xeon), summing to 2.7 min.", "r²SCAN+SOC single point with band energies (30 atoms, 36 k-points, bands at 11 k-points): 72 s on 16 vCPUs (Intel Xeon).", "Together these used 3.9 vCPU-hours."]}}